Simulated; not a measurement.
{"molecule": "Ge(OEt)2", "what": "The cross section and rate for the ionisation of diethoxogermanium by electrons, with its polarisability, in the gas", "formula": "C4H10GeO2", "ligands": {"OEt": "ethoxo"}, "about": "Each species is calculated as one molecule in vacuum, in its lowest form found. Molecules are chosen to fill series, and some have never been made.", "series": ["The ions of M(OEt)2, in the gas", "The ions of GeX2, in the gas", "The ions of GeCl₂₋ₙ(OEt)ₙ, in the gas", "The ions of Ge(OEt)ₙ, in the gas"], "method": {"structure": "The lowest form found of the neutral, a singlet, from starts that the learned potential OrbMol-v2 proposed. It was relaxed in ωB97X-D3(BJ), in PySCF.", "cross_section": "The binary-encounter-Bethe (BEB) model of Kim and Rudd (Phys. Rev. A 50, 3954), a formula with no fitted constant, on the binding and kinetic energies of Hartree–Fock orbitals from PySCF 2.15.1. Those are in def2-TZVP. The level with the largest share (91%) of the orbital that ωB97X-D3(BJ)'s ion lacks is moved to ωB97M-V's vertical ionisation energy, as is any that lies above that, and the others keep Hartree–Fock's energies, which are often too deep. The rates depend strongly on those levels, so they're rougher than the peak. It's the total over all the ions that a collision gives, but leaves out excitation followed by autoionisation. Orbitals of like energies are listed together. Atoms beyond Ne have that basis uncontracted, and SBKJC core potentials, after Huo and Kim (Chem. Phys. Lett. 319, 576). Ionisation from those cores is left out.", "on_G₀W₀'s_levels": "The same sum, on ωB97X-D3(BJ)'s orbitals in that basis, with their binding energies from PySCF's G₀W₀ (density-fitted, by analytic continuation), and with no level moved. Each estimates a band of the photoelectron spectrum, without spin–orbit coupling, though beyond about 20 eV a real band often breaks up into satellites. Levels that DFT puts deeper than 40 eV only keep DFT's energies, and are marked so. A level's make-up is Löwdin's, in the free atoms' orbitals.", "dipole_and_polarisability": "ωB97M-V without its VV10 term, in PySCF, with all electrons in x2c-TZVPPall and diffuse functions. The polarisability is the electronic part alone, from the dipole in small static fields."}, "checks_against_measurements": ["On 13 measured peak cross sections of main-group molecules (etchants, CO2 and halides of Si, Ga, Ge and Sn), BEB on Hartree–Fock's levels is off by a mean of 1.54 Å² (20.6%), and it misses the limits that were set beforehand (20% in values, 50% in their differences, and 85% of those with the right sign). Its mean signed error is -9.8%, and its largest is 3.71 Å². Its differences between related molecules are 38% off, and 10 of the 11 that are clearly not zero have the right sign. On those 13, BEB on G₀W₀'s levels is off by 22.7%, and misses the limits too. On 7 more (alcohols, oxides of nitrogen and C2H2), which are too few to judge, the two are off by 12.5% and 20.6%, or 16.1% and 19.5% with a rough value for SiMe4.", "The rates, and the cross sections away from the peak, aren't checked.", "On 240 measured photoelectron bands up to 20 eV, of 50 small closed-shell molecules with no metal (matched in order), G₀W₀ is off by a mean of 0.24 eV (1.6%) and at most 1.0 eV, which passes the limit of 3% that was set beforehand. On 58 measured first bands of closed shells, many with heavy atoms, G₀W₀ is off by a mean of 0.15 eV (1.3%) and at most 0.5 eV, which passes the limit of 3% that was set beforehand. Radicals' aren't checked.", "On 16 measured polarisabilities (of hydrides, halides, three metallocenes and OsO4), ωB97M-V is off by a mean of 0.31 Å³ (3.6%), which passes the limit of 6% that was set beforehand, as do its trends. It had no case like this one, so this counts as unchecked."], "vertical_ionisation_energy_eV": {"ωB97M-V": 9.55, "PBE0-D3(BJ)": 9.31, "r²SCAN-D4": 9.15, "B2GP-PLYP-D3(BJ)": 9.55, "CCSD(T)": 9.64}, "Hartree–Fock_orbitals_[binding_eV,kinetic_eV,electrons]": [[10.1, 29.0, 2, "moved to the ionisation energy"], [11.6, 53.7, 2], [11.9, 46.0, 2], [12.2, 48.0, 2], [13.0, 35.3, 2], [14.1, 34.8, 4], [14.4, 33.1, 2], [15.0, 35.5, 2], [15.5, 42.9, 2], [15.9, 36.5, 2], [16.9, 32.4, 2], [17.0, 38.3, 2], [17.8, 31.8, 2], [19.2, 35.2, 2], [22.6, 38.1, 4], [27.2, 39.1, 4], [36.0, 68.3, 4], [306.0, 436.0, 8], [558.9, 794.4, 4]], "BEB_cross_section_Å²": {"10 eV": 0.0698, "12 eV": 0.424, "15 eV": 1.72, "20 eV": 5.13, "30 eV": 10.5, "50 eV": 15.3, "70 eV": 16.5, "100 eV": 16.3, "200 eV": 13.2, "500 eV": 7.82, "1000 eV": 4.76}, "its_peak": {"eV": 79, "Å²": 16.6}, "BEB_rate_coefficient_for_Maxwellian_electrons_m³_per_s": {"kT = 2 eV": {"value": 3e-16, "with_the_methods'_highest_and_lowest_ionisation_energies": [2.9e-16, 3.5e-16]}, "kT = 3 eV": {"value": 2.6e-15, "with_the_methods'_highest_and_lowest_ionisation_energies": [2.5e-15, 2.8e-15]}, "kT = 5 eV": {"value": 1.8e-14, "with_the_methods'_highest_and_lowest_ionisation_energies": [1.8e-14, 1.9e-14]}, "kT = 10 eV": {"value": 1e-13, "with_the_methods'_highest_and_lowest_ionisation_energies": [1e-13, 1.1e-13]}}, "on_G₀W₀'s_levels": {"G₀W₀_levels_[binding_eV,kinetic_eV,electrons,make-up]": [[9.7, 36.3, 2, "36% O 2p, 28% Ge 4s"], [10.2, 57.5, 2, "73% O 2p"], [10.9, 49.6, 4, "55% O 2p"], [12.2, 37.2, 2, "30% C 2p, 29% H 1s"], [13.2, 35.2, 4, "45% C 2p, 33% H 1s"], [13.5, 32.9, 2, "47% C 2p, 34% H 1s"], [14.0, 34.4, 2, "47% C 2p, 25% H 1s"], [14.2, 41.6, 2, "57% C 2p, 28% O 2p"], [14.6, 35.0, 2, "53% C 2p, 21% O 2p"], [15.6, 31.0, 2, "56% C 2p, 23% H 1s"], [15.8, 37.9, 2, "41% C 2p, 33% O 2p"], [16.3, 31.0, 2, "51% C 2p, 22% O 2p"], [17.5, 34.6, 2, "31% O 2p, 28% C 2p"], [20.4, 39.1, 4, "30% C 2s, 29% H 1s"], [23.9, 40.4, 4, "51% C 2s, 26% H 1s"], [30.3, 68.0, 4, "64% O 2s"], [280.0, 435.5, 8, "99% C 1s", "DFT's"], [522.6, 793.8, 4, "100% O 1s", "DFT's"]], "BEB_cross_section_Å²": {"10 eV": 0.0329, "12 eV": 0.637, "15 eV": 2.42, "20 eV": 6.49, "30 eV": 12.5, "50 eV": 17.6, "70 eV": 18.7, "100 eV": 18.3, "200 eV": 14.7, "500 eV": 8.66, "1000 eV": 5.26}, "its_peak": {"eV": 76, "Å²": 18.8}, "BEB_rate_coefficient_for_Maxwellian_electrons_m³_per_s": {"kT = 2 eV": 3.9e-16, "kT = 3 eV": 3.4e-15, "kT = 5 eV": 2.3e-14, "kT = 10 eV": 1.3e-13}, "agreement": "Its first level, at 9.74 eV, is 2% above ωB97M-V's vertical ionisation energy. Its peak is 13% above that on Hartree–Fock's levels, and its rate at kT = 3 eV is 30% above theirs."}, "in_ωB97M-V": {"dipole_moment_D": 1.53, "mean_polarisability_Å³": 13.5}, "atoms_in_ωB97X-D3(BJ)_Å": "Ge 0.000 0.000 0.000; C -2.193 -3.084 0.038; C -1.777 -1.936 0.944; O -0.418 -1.588 0.723; H -1.534 -3.952 0.193; H -3.231 -3.391 0.247; H -2.125 -2.787 -1.021; H -2.442 -1.064 0.779; H -1.889 -2.225 2.004; C 2.545 -2.411 -0.699; C 2.482 -1.359 0.397; O 1.757 -0.207 -0.029; H 1.536 -2.786 -0.929; H 3.164 -3.266 -0.379; H 2.985 -1.989 -1.617; H 2.023 -1.785 1.304; H 3.498 -1.015 0.659", "run_times": ["ωB97X-D3(BJ) relaxations of a neutral species, with its vibrations, and its single points in four functionals and with spin–orbit coupling, and its ions at that structure, its Hartree–Fock orbitals and its dipole in small fields, in PySCF (17 atoms): 544 s on 8 vCPUs (AMD EPYC).", "ωB97X-D3(BJ) single points of a neutral and its cation, with the neutral's Hartree–Fock orbitals and G0W0 levels, in PySCF (17 atoms): 86 s on 8 vCPUs (Intel Xeon)."]}